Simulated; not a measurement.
{"formula": "GdRuGa3", "space_group": "Pm-3m", "property": "magnetic moments under pressure", "method": {"name": "r²SCAN, from cells of slightly less and more volume with the shape and atoms relaxed, at 0 K", "program": "dft", "known_error": "In our tests of r²SCAN on three strongly magnetic metals, the net moment's fall with pressure was within 12% of the measured one in two of them, but three times too small in YFe₂, and in 29 crystals whose d ln m/d ln V was 1 or more, another meta-GGA found no magnetic order in half, and typically differed by a factor of two in the rest."}, "notes": ["The remaining notes are on the crystal's structure and ground state.", "A non-collinear magnetic order, of which none was calculated, may be lower.", "r²SCAN can choose the wrong magnetic order in a metal."], "caution": "The crystal's structure or ground state is in some doubt; see the notes after the results.", "values": {"log_moment_slope_with_log_volume": 0.07, "hydrostatic_bulk_modulus_GPa": 118}, "structure": {"cell": {"a": 6.415}, "sites": [["Gd", "3c", 0, 0.5, 0.5], ["Ru", "3d", 0.5, 0, 0], ["Ga", "1b", 0.5, 0.5, 0.5], ["Ga", "8g", 0.2076, 0.2076, 0.2076]], "relaxed_in": "r²SCAN", "starting_structure": "a calculated one from the Materials Project"}, "ground_state": {"method": "r²SCAN", "program": "dft", "energy_above_hull_meV_per_atom": 17, "magnetic_order": "ferrimagnetic", "kind_of_order_is_decided_in_this_method": false}, "notes_on_the_results": {"notes": ["With 2% less and more volume (steps of 0.02 in ln V), and the shape and atoms relaxed, in the same magnetic order, the pressure changes by +2.46 and −2.26 GPa, which is a bulk modulus of 118 GPa.", "The integral of the spin density's size, which is 1.49 μB per atom, changes by −0.13% when squeezed and by +0.14% when stretched, so d ln m/d ln V is 0.07. The net moment changes by −0.002 and +0.002 μB per formula unit.", "The remaining notes are on the crystal's structure and ground state.", "The magnetic order is undecided, since the lowest states are too close to rank with confidence."]}, "run_times": {"this_property": ["r²SCAN relaxation in a fixed cell, 5 runs (15 atoms, 320 k-points, spin-polarised): from 16 s (1 step) to 39 s (3 steps) on 16 vCPUs (AMD EPYC), summing to 2.7 min."]}}